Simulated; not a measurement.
{"formula": "Al2SiO5", "space_group": "P-1", "property": "point defect", "of": {"defect": "N on O's site", "site": ["O", "2i", 0.2555, 0.501, 0.7249]}, "method": {"name": "HSE06 supercell at one k-point, with the atoms relaxed from where r²SCAN left them after a search in PBEsol, and corrected for its size, with r²SCAN's changes of energy in a larger supercell of 224 atoms", "program": "VASP 6.6.1, with our DFT code for the band gap and the permittivities, and pydefect 0.10.1 for the correction", "known_error": "Only two deep acceptors' levels were checked, which were 0.06 and 0.13 eV deeper than measured; those tests had no larger supercell and no relaxation in the hybrid."}, "notes": ["Only the nearest neighbours are listed, so longer bonds may be left out. An element's sites are numbered in the order in which the structure lists them.", "The remaining notes are on the crystal's structure and ground state.", "The gap in r²SCAN is typically 20 to 30% too narrow, by our tests."], "caution": "Some of these results are doubtful; see the notes after them.", "values": {"host_band_gap_eV": 7.72, "stable_charges": null, "transition_levels": [{"charges": "+3/+2", "above_valence_band_eV": 0.4, "below_conduction_band_eV": 7.32}, {"charges": "+2/0", "above_valence_band_eV": null, "below_conduction_band_eV": null}, {"charges": "0/-1", "above_valence_band_eV": 3.16, "below_conduction_band_eV": 4.56}], "capture_of_a_carrier": {"charge_before": 0, "captures": "electron", "zero_phonon_line_eV": 4.56, "relaxation_energy_eV": 1.46, "mean_phonon_energy_meV": 91, "huang_rhys_factor": 16.1, "classical_barrier_to_nonradiative_capture_eV": 1.64, "emission_peak_if_radiative_eV": 3.1, "emission_width_at_300_K_eV": 0.88}}, "structure": {"cell": {"a": 5.572, "b": 7.126, "c": 7.851, "alpha": 74, "beta": 89.98, "gamma": 78.88}, "sites": [["Al", "2i", 0.042, 0.3246, 0.296], ["Al", "2i", 0.1405, 0.9004, 0.3864], ["Al", "2i", 0.3357, 0.1115, 0.083], ["Al", "2i", 0.4504, 0.7028, 0.6988], ["Si", "2i", 0.2065, 0.7037, 0.065], ["Si", "2i", 0.3106, 0.2912, 0.6684], ["O", "2i", 0.0344, 0.2911, 0.0533], ["O", "2i", 0.0711, 0.2823, 0.5547], ["O", "2i", 0.1392, 0.8785, 0.6307], ["O", "2i", 0.1669, 0.8914, 0.1524], ["O", "2i", 0.2558, 0.4983, 0.2309], ["O", "2i", 0.2555, 0.501, 0.7249], ["O", "2i", 0.3192, 0.1223, 0.3151], ["O", "2i", 0.3711, 0.1094, 0.8532], ["O", "2i", 0.4352, 0.7167, 0.9354], ["O", "2i", 0.4549, 0.7249, 0.4546]], "relaxed_in": "r²SCAN", "starting_structure": "a measured one from the Crystallography Open Database"}, "ground_state": {"method": "r²SCAN", "program": "our DFT code", "energy_above_hull_meV_per_atom": 0, "magnetic_order": "none"}, "notes_on_the_results": {"notes": ["Charges from +3 to −1 were calculated, in a supercell of 96 atoms whose images lie 9.6 Å apart. There, at one mean-value k-point, away from Γ, VASP relaxed 88 defect structures with PBEsol, and then, with r²SCAN, the best at each charge that the defect held. A relaxation stops, often at its first step in the second functional, once it is predicted to gain under 4 meV more in the first or 8 meV in the second, and that gain is counted. One that runs out of steps may have up to 50 meV left. The size correction (after Kumagai and Oba) uses a static permittivity of 7.7 to 8.3 by axis. Each of three sites of O had its own search through the charges. The numbers here are for the site O6, on which the defect costs least in r²SCAN, to within 0.05 eV, at a charge of 0. Of the ten sites that O has, only three were calculated.", "VASP then relaxed the perfect cell and five of the defect's structures in HSE06, on the same lattice. The perfect cell's atoms moved by up to 0.01 Å, which gained 0.01 eV, and the defect's structures were given the same moves beforehand. The valence-band top is the perfect cell's highest level, moved by r²SCAN's step from its k-point to the true top. The gap of 7.72 eV is HSE06's by our DFT code on r²SCAN's structure, plus the 0.02 eV by which relaxing widened it at the cell's k-point.", "The study in r²SCAN has these doubts. The closed shell at a charge of +1 came out unstable beside a stable open one, from whose structure it wasn't started. So a lower form or spin of it may have been missed, and its energy and levels aren't settled. The hybrid started only from its structures, so a level beside a charge of +1 isn't settled here either.", "With r²SCAN, VASP also relaxed the states that are stable or nearly so in a larger supercell, of 224 atoms whose images lie 13.2 Å apart, and corrected them likewise. That changed their energies by −0.16 eV at +3, −0.08 eV at +2, −0.02 eV at +1, 0.00 eV at 0 and +0.01 eV at −1. HSE06 wasn't run in that cell, and its energies at those charges are given the same changes.", "As the Fermi level rises through the gap, the defect's charge seems to go from +3 to +2, then 0, then −1. (+3/+2) lies 0.40 eV above the valence-band top and 7.32 eV below the conduction-band bottom. (+2/0) isn't settled, and came out 0.98 eV above the valence-band top and 6.74 eV below the conduction-band bottom. It takes more than one electron at once (negative U), and there the charge +1 lies 0.25 eV higher. (0/−1) lies 3.16 eV above the valence-band top and 4.56 eV below the conduction-band bottom.", "Counting from the valence-band top, the study from r²SCAN's energies, in HSE06's gap of 7.70 eV on r²SCAN's structure, has (+3/+2) at 0.07 eV; (+2/0) at 0.92 eV; (0/−1) at 3.30 eV. Not all of that study's levels are settled.", "At a charge of −1, it has 1 Si at 1.63 Å and 2 Al at 1.81 to 1.84 Å, where O had 1 Si at 1.64 Å and 2 Al at 1.85 to 1.93 Å. At a charge of 0, with one unpaired electron and 81% of the atoms' spin on one N, it has 1 Si at 1.73 Å and 2 Al at 1.90 to 1.95 Å, where O had 1 Si at 1.64 Å and 2 Al at 1.85 to 1.93 Å. At a charge of +2, with one unpaired electron and 72% of the atoms' spin on one N, it has 1 O at 1.41 Å and 1 Al at 1.99 Å, where O had 1 Si at 1.64 Å and 2 Al at 1.85 to 1.93 Å (of which 1 Al is now 2.86 Å away and 1 Si is now 1.85 Å away), and lies 0.8 Å off the site, and one O atom has moved 0.9 Å towards the defect's site. At a charge of +3, it has 2 O at 1.41 to 1.50 Å and 2 Al at 1.81 to 1.97 Å, where O had 1 Si at 1.64 Å and 2 Al at 1.85 to 1.93 Å (of which 1 Si is now 4.20 Å away), and lies 1.5 Å off the site, and one Si atom has moved 1.2 Å away from the defect's site.", "The defect's own relaxation in HSE06 gained 0.04 eV at +3, 0.03 eV at +2, 0.01 eV at +1, 0.01 eV at 0 and 0.00 eV at −1.", "At a charge of 0 the defect can capture an electron from the conduction-band bottom, which frees 4.56 eV. The atoms then move, by 1.3 amu^½ Å in mass-weighted distance, and give 1.46 eV to phonons, so the emission peaks at 3.10 eV. Of that relaxation, 0.46 eV is the correction for the cell's size, mostly for the ions' polarisation beyond it. The motion and its forces are only those within the cell. By the forces that set off that motion, the phonons' mean energy is 91 meV, and so the Huang–Rhys factor is 16. That makes the band 0.86 eV wide at half its height in the cold, and 0.88 eV at 300 K. The two states' parabolas cross 1.6 eV up, which is the classical barrier to capture without light. Any error in HSE06's gap passes into these energies. Stiff modes rule the phonons' mean energy, so the Huang–Rhys factor is a lower bound. In our one test, HSE06 put the emission of C in GaN 0.6 eV too low.", "The levels on the other sites are only for information, and are from r²SCAN's energies in the first supercell, counted from HSE06's valence-band top. On O9 it costs 0.22 eV more in mid-gap, and has (+1/0) at 1.07 eV; (0/−1) at 3.45 eV. On O7 it costs 0.48 eV more in mid-gap, and has (+1/0) at 1.28 eV; (0/−1) at 3.13 eV.", "In the study in r²SCAN, the last hole at a charge of +3 is bound hardly more deeply, if at all, than one that traps itself in the perfect crystal, which gains 0.80 eV with its self-interaction avoided. So it may belong or pass to the host, and that charge may not be stable. HSE06 often makes so wide a gap too narrow, by a few tenths of an eV or, in the widest, by over 2 eV, so levels may lie further from one edge or both than is given, and one just inside the true gap may be missed."]}, "run_times": {"this_property": ["Our DFT code, r²SCAN single point (32 atoms, 36 k-points): 6 s on 16 vCPUs (AMD EPYC).", "Our DFT code, HSE06 single point with band energies (32 atoms, 24 k-points, bands at 5 k-points): 2.2 min on 16 vCPUs (AMD EPYC).", "Our DFT code, r²SCAN single point with band energies (32 atoms, 72 k-points, bands at 4 k-points): 13 s on 16 vCPUs (AMD EPYC).", "Our DFT code, r²SCAN DFPT Γ-point phonons, permittivity and Born charges with their ground state (32 atoms, 36 k-points, further k-points of its own for the field's response): 88 s on 16 vCPUs (AMD EPYC).", "pydefect, finite-size charge corrections, 96 runs: 2 to 3 s each on 4 vCPUs, summing to 3.8 min.", "Its runs, timed or not, include those on the perfect crystal, and the semilocal search for the defect's structures."]}}